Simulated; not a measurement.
{"formula": "C7H10S2", "space_group": "Fdd2", "property": "Bader charges", "method": {"name": "r²SCAN+rVV10, with Bader's analysis of the density", "program": "our DFT code", "known_error": "In our tests on over 100 crystals, our DFT code's and VASP's mean charges of an element differed by 0.01 e in the median, and by about 0.3 e at most, in perchlorates, where our DFT code's match a calculation with all the electrons."}, "notes": ["Sites are numbered by element in the order of the structure's list, and are given only where an element's atoms differ by 0.05 e or more.", "A Bader charge is not an oxidation state: in a salt it's usually smaller, and in an alloy it also counts how the atoms share the space.", "Our own script averages the atoms' charges, and gives any maximum of the density on a bond between two like atoms of a non-metal or metalloid to those atoms.", "The remaining notes are on the crystal's structure and ground state.", "In a crystal of molecules, the gap in r²SCAN+rVV10 was typically 35 to 45% narrower than by G₀W₀ in our tests."], "values": {"mean_charges_e": {"C": -0.06, "H": 0.05, "S": -0.06}, "charges_of_unlike_sites_e": {"C1": 0.0, "C2": -0.08, "C3": -0.08, "C4": -0.08, "C5": 0.0, "C6": -0.07, "C7": -0.08}, "mean_basin_volumes_Å3": {"C": 9.0, "H": 6.2, "S": 26.5}}, "structure": {"cell": {"a": 11.059, "b": 40.119, "c": 6.458}, "sites": [["C", "16b", 0.0436, 0.185, 0], ["C", "16b", 0.0609, 0.2144, 0.1416], ["C", "16b", 0.0516, 0.3404, 0.5526], ["C", "16b", 0.0659, 0.3245, 0.1636], ["C", "16b", 0.0764, 0.3147, 0.3883], ["C", "16b", 0.0956, 0.0353, 0.1941], ["C", "16b", 0.1024, 0.4247, 0.1132], ["H", "16b", 0.0032, 0.0422, 0.2349], ["H", "16b", 0.0368, 0.3659, 0.5036], ["H", "16b", 0.0441, 0.4057, 0.1823], ["H", "16b", 0.0734, 0.3025, 0.0644], ["H", "16b", 0.0474, 0.4464, 0.0732], ["H", "16b", 0.092, 0.2075, 0.2962], ["H", "16b", 0.0928, 0.0176, 0.0654], ["H", "16b", 0.0982, 0.3376, 0.6991], ["H", "16b", 0.125, 0.2319, 0.0715], ["H", "16b", 0.117, 0.0929, 0.8645], ["S", "16b", 0.0822, 0.1559, 0.6307], ["S", "16b", 0.087, 0.2657, 0.673]], "relaxed_in": "r²SCAN+rVV10", "starting_structure": "a measured one from the Crystallography Open Database"}, "ground_state": {"method": "r²SCAN+rVV10", "program": "our DFT code", "energy_above_hull_meV_per_atom": 137, "magnetic_order": "none"}, "notes_on_the_results": {"notes": ["The remaining notes are on the crystal's structure and ground state.", "Its volume ends 8% smaller than in the measured structure from which it began. The calculation leaves out thermal and zero-point expansion."]}, "run_times": {"this_property": ["Our DFT code, r²SCAN+rVV10 single point with Bader charges (76 atoms, 72 k-points): 41 s on 16 vCPUs (AMD EPYC)."]}}